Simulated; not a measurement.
{"formula": "B6As", "space_group": "R-3m", "property": "Seebeck coefficient against doping and temperature", "of": {"carriers": "holes"}, "method": {"name": "Boltzmann equation at a constant relaxation time, on r²SCAN's bands with spin–orbit coupling", "program": "The DFT code and BoltzTraP2 26.3.1"}, "notes": ["BoltzTraP2 interpolated the bands from 383 k-points that symmetry leaves distinct, and misses further points near the edges by about 4 meV.", "Each mass is that of one parabolic band with as many holes and the same conductivity or Seebeck coefficient.", "The values without an axis are for grains of all orientations side by side.", "While one sign of carrier conducts, the coefficient depends on how the relaxation time changes with energy, and not on its length. The second set of values has scattering in proportion to the density of states, which in doped crystals missed measurements by more, nearly always falling short, and sometimes had the wrong sign.", "Doping only moves the Fermi level in the static crystal's bands, which is crude at 10²¹ per cm³. Phonon drag and polarons are left out, and whether the crystal can be so doped or so heated isn't calculated.", "The remaining notes are on the crystal's structure and ground state.", "The gap in r²SCAN is typically 20 to 30% too narrow, by our tests."], "caution": "Some of these results are doubtful; see the notes after them.", "values": {"net_doping_per_cm3": [1e+18, 1e+19, 1e+20, 1e+21], "seebeck_coefficient_microvolt_per_K": {"300 K": [598, 406, 243, 102], "600 K": [751, 553, 359, 186], "900 K": [816, 618, 421, 232]}, "seebeck_coefficient_with_scattering_by_density_of_states_microvolt_per_K": {"300 K": [418, 226, 72, 43], "600 K": [588, 391, 207, 96], "900 K": [693, 495, 303, 155]}, "seebeck_coefficient_by_axis_microvolt_per_K": {"a": {"300 K": [591, 400, 240, 107], "600 K": [756, 558, 365, 194], "900 K": [824, 625, 428, 240]}, "c": {"300 K": [605, 413, 246, 98], "600 K": [746, 548, 354, 179], "900 K": [808, 610, 413, 224]}}, "conductivity_over_relaxation_time_1e18_per_ohm_m_s": {"300 K": [0.038, 0.38, 3.6, 29], "600 K": [0.031, 0.31, 3.0, 28], "900 K": [0.028, 0.28, 2.8, 27]}, "conductivity_over_relaxation_time_by_axis_1e18_per_ohm_m_s": {"a": {"300 K": [0.029, 0.28, 2.6, 21], "600 K": [0.023, 0.23, 2.3, 21], "900 K": [0.022, 0.21, 2.1, 21]}, "c": {"300 K": [0.057, 0.57, 5.4, 45], "600 K": [0.046, 0.46, 4.5, 41], "900 K": [0.041, 0.41, 4.0, 38]}}, "fermi_level_below_the_valence_band_top_eV": {"300 K": [-0.09, -0.03, 0.04, 0.14], "600 K": [-0.28, -0.16, -0.03, 0.11], "900 K": [-0.49, -0.31, -0.13, 0.07]}, "conductivity_mass_in_electron_masses": {"300 K": [0.74, 0.74, 0.79, 0.96], "600 K": [0.92, 0.92, 0.93, 1.0], "900 K": [1.0, 1.0, 1.0, 1.1]}, "seebeck_mass_in_electron_masses": {"300 K": [2.2, 2.4, 3.0, 3.7], "600 K": [3.7, 3.7, 3.8, 4.3], "900 K": [4.0, 4.1, 4.1, 4.2]}, "highest_power_factor_over_relaxation_time_1e10_W_per_m_K2_s": {"300 K": 31, "600 K": 97, "900 K": 140}, "doping_at_that_power_factor_per_cm3": {"300 K": 5e+20, "600 K": 1e+21, "900 K": 1e+21}, "seebeck_coefficient_at_that_power_factor_microvolt_per_K": {"300 K": 135, "600 K": 186, "900 K": 232}, "gap_of_these_bands_eV": 2.88}, "structure": {"cell": {"a": 6.132, "c": 11.896}, "sites": [["B", "18h", 0.1033, 0.8967, 0.3816], ["B", "18h", 0.1503, 0.8497, 0.5279], ["As", "6c", 0, 0, 0.1004]], "relaxed_in": "r²SCAN", "starting_structure": "a calculated one from the Materials Project"}, "ground_state": {"method": "r²SCAN", "program": "dft", "energy_above_hull_meV_per_atom": 0, "magnetic_order": "none"}, "notes_on_the_results": {"notes": ["The bands have a gap of 2.88 eV, against a gap of 2.88 eV without spin–orbit coupling.", "Within 0.3 eV of their top, the valence bands have maxima at the zone-boundary point k = (0, 0, 1.5) (one valley), at Γ (one valley, shared by 2 bands, 0.07 eV lower), at Γ (one valley, 0.17 eV lower) and at Γ (one valley, 0.27 eV lower). Here k is in the reciprocal axes of the conventional cell. Valleys with a barrier of under 15 meV between them count as one.", "The highest power factor is sought among the dopings of 10¹⁷ to 10²¹ per cm³ that give the coefficient the carriers' own sign, and leave the Fermi level within 0.5 eV of the gap. At 600 and 900 K it is still rising at one of those limits."], "on_the_method": {"known_error": "In our only tests with gaps over 1 eV in r²SCAN, on three oxides and TiCoSb, whose gaps reach 2.2 eV, it fell short of all 14 measured coefficients, typically by a third."}}, "run_times": {"this_property": ["r²SCAN+SOC single point with band energies, 3 runs (14 atoms, 80 k-points): from 9 s (bands at 44 k-points) to 21 s (bands at 219 k-points) on 16 vCPUs (AMD EPYC), summing to 47 s.", "BoltzTraP2, band interpolation and Boltzmann transport (14 atoms, 8 bands, 383 irreducible k-points): 5 s on 4 vCPUs (Intel Xeon).", "BoltzTraP2, band interpolation and search for valleys (14 atoms, 8 bands, 383 irreducible k-points): 3 s on 4 vCPUs (Intel Xeon).", "Together these used 13 vCPU-minutes."]}}